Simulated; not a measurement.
{"formula": "AgBi2SbS6", "space_group": "R3", "property": "relaxed structure and formation energy", "method": {"name": "r²SCAN+rVV10", "program": "dft"}, "notes": ["A learned potential took the relaxation's first steps, and DFT finished it. No distortion of lower symmetry was looked for, except any that an order of spins or orbitals brings, so the crystal may be unstable against one.", "The values with spin–orbit coupling rest on a further run, with no atom moved. All the others leave it out. In our tests on four compounds of Pb, formation energies lay 0.12 eV per atom below measured enthalpies on average without the coupling, and 0.03 below with it.", "The hull is built from a list of measured and predicted phases of these elements, in the same method. Most of those were relaxed by a learned potential and then loosely by DFT, which in a few left the potential's cell as it was.", "In our tests the cohesive energies of 22 transition metals missed by 0.4 eV per atom on average, and a compound carries its elements' errors in proportion.", "Without spin–orbit coupling, which lowers free atoms of Tl, Pb, Bi and Po, the cohesive energy is too high.", "A label such as Bi1 counts that element's sites, in the structure's order.", "Our list of phases has no other structure of this formula, so none was compared.", "r²SCAN+rVV10 puts Cu's and Ag's filled d levels too high, so such a compound's gap is typically 0.6 to 1.1 eV too narrow, and can close."], "structure": {"cell": {"a": 6.931, "c": 17.429}, "sites": [["Ag", "3a", 0, 0, 0], ["Bi", "3a", 0, 0, 0.2288], ["Bi", "3a", 0, 0, 0.7499], ["Sb", "3a", 0, 0, 0.4355], ["S", "9b", 0.0057, 0.4038, 0.1815], ["S", "9b", 0.0588, 0.6799, 0.0072]], "relaxed_in": "r²SCAN+rVV10", "before_relaxation": {"source": "a calculated one from the Alexandria database", "space_group": "R3", "cell": {"a": 6.96, "c": 18.268}, "sites": [["Ag", "3a", 0, 0, 0], ["Bi", "3a", 0, 0, 0.2281], ["Bi", "3a", 0, 0, 0.7468], ["Sb", "3a", 0, 0, 0.4272], ["S", "9b", 0.0091, 0.3964, 0.1717], ["S", "9b", 0.0531, 0.6742, 0.0024]]}}, "values": {"formation_energy_eV_per_atom": -0.264, "energy_above_hull_meV_per_atom": 69, "cohesive_energy_eV_per_atom": 3.22, "band_gap_eV": 0.85, "gap_is_direct": false, "least_direct_gap_eV": 1.0, "density_g_per_cm3": 5.77, "volume_Å3_per_atom": 24.17, "magnetic_order": "none", "formation_energy_with_spin_orbit_eV_per_atom": -0.196, "band_gap_with_spin_orbit_eV": 0.8, "least_direct_gap_with_spin_orbit_eV": 0.92, "dimensions_of_bonding": 3, "is_polar": true, "nearest_neighbours_Å": {"Ag–S": 2.45, "Sb–S": 2.5, "Bi–S": 2.75}, "neighbours": {"Ag": "3 S at 2.45 Å [AgS₃ trigonal plane]", "Bi1": "6 S (3 at 2.76 and 3 at 2.90 Å)", "Bi2": "6 S (3 at 2.75 and 3 at 2.90 Å) [BiS₆ octahedron, angles 77 to 101°]", "Sb": "6 S (3 at 2.50 and 3 at 2.56 Å) [SbS₆ octahedron, angles 83 to 97°]", "S1": "1 Sb at 2.50 Å and 2 Bi at 2.75 and 2.90 Å", "S2": "1 Ag at 2.45 Å, 1 Sb at 2.56 Å and 2 Bi at 2.76 and 2.90 Å"}, "shortest_distances_of_other_pairs_Å": {"Bi–Sb": 3.6, "Ag–Bi": 3.99}, "lowest_mixture_of_other_formulas": [{"formula": "Bi2S3", "space_group": "Pnma", "share_of_atoms": 0.5, "formation_energy_eV_per_atom": -0.454, "structure_is_from": "the Materials Project"}, {"formula": "AgS2", "space_group": "Pa-3", "share_of_atoms": 0.2, "formation_energy_eV_per_atom": -0.093, "structure_is_by_analogy": true}, {"formula": "Sb2S3", "space_group": "Pnma", "share_of_atoms": 0.167, "formation_energy_eV_per_atom": -0.319, "structure_is_from": "the Materials Project"}, {"formula": "AgSbS2", "space_group": "C2/c", "share_of_atoms": 0.133, "formation_energy_eV_per_atom": -0.26, "structure_is_from": "the Materials Project"}], "energy_above_that_mixture_meV_per_atom": 69}, "notes_on_the_results": {"notes": ["Through its 3 S, Ag shares corners with 6 Bi and 3 Sb. Through its 6 S, Bi1 shares a face with 1 Sb, and corners with 3 Ag, 6 Bi (Bi–S–Bi 114 to 132°) and 3 Sb. Through its 6 S, Bi2 shares edges with 3 Sb, and corners with 3 Ag and 6 Bi (Bi–S–Bi 114 to 132°). Through its 6 S, Sb shares a face with 1 Bi, edges with 3 Bi, and corners with 3 Ag and 3 Bi.", "The formation energy is relative to fcc Ag, rhombohedral Bi, rhombohedral Sb and orthorhombic S₈.", "No moments survive from a start with parallel spins.", "The band gap is indirect, from a point near k = (0.02, 0.31, 0.25) to Γ. The least direct gap lies at a point near k = (0.25, −0.22, 0.01). Here k is in the reciprocal axes of the conventional cell.", "Spin–orbit coupling changes the gap by at most a third, and on average narrows the direct gaps by under a third of the least one, so the bands are taken not to be inverted by it."], "on_the_method": {"known_error": "On compounds with a large volume per atom in our tests, it missed measured formation enthalpies by 0.06 eV per atom and volumes by 1.7% on average. Its competing phases and elements may have used any of our builds. Put on one zero, their energies agreed within 0.13 meV per atom in nine of ten, but about one magnetic run in fifty ended in another state."}}, "run_times": {"relaxation_and_ground_state": ["The learned potential PET-MAD, first guess at the structure, which DFT may not use (10 atoms): 15 s on 4 vCPUs (AMD EPYC).", "r²SCAN+rVV10 single point, 4 runs (10 atoms): from 11 s (4×4×4 k-mesh) to 20 s (6×6×6 k-mesh) on 4 vCPUs (AMD EPYC), summing to 61 s.", "r²SCAN+rVV10 relaxation (10 atoms, 98 k-points, 7 steps): 11 s on 16 vCPUs (AMD EPYC).", "r²SCAN+rVV10 single point with band energies, 2 runs (10 atoms, 98 k-points): 8 s (bands at 45 k-points) and 9 s (bands at 91 k-points) on 16 vCPUs (AMD EPYC).", "r²SCAN+rVV10 single point with band energies (10 atoms, 98 k-points, bands at 33 k-points): 19 s on 4 vCPUs (AMD EPYC).", "r²SCAN+rVV10+SOC single point with band energies, 2 runs (10 atoms, 4×4×4 k-mesh): 11 s (bands at 12 k-points) and 14 s (with a search for the band edges over many further k-points) on 16 vCPUs (AMD EPYC).", "Together these used 20 vCPU-minutes."]}}